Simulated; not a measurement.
{"series": "A free film of a compound in the phase antipolar orthorhombic (Pbca) with (010) faces, 6 layers of cations thick, at +3% biaxial strain, bare", "what_changes": "the compound", "about": "These values are gathered from the members' own records, and the series may have further members that aren't given here. A pair of members is compared in the methods that have both. The methods disagree on it if two put it in opposite orders, each by more than any stated margin, and it's otherwise too close to tell if one is within that margin. Signs are counted likewise. A percentage is null where the mean size is within the margin. Agreement between methods doesn't show that they're right.", "quantities": [{"quantity": "the mean surface energy of its two faces, in J/m²", "methods_and_checks": ["Single points, in VASP unless another code is named, on r²SCAN+rVV10 structures that the learned potential PET-MAD searched, at 0 K with static nuclei. One-shot HSE06 is HSE06's energy and levels on r²SCAN+rVV10's orbitals, without self-consistency. r²SCAN+rVV10's bare surface energies, as means over Wulff shapes, against 17 measured on oxides, nearly all by calorimetry on powders: 28% off on average (our mark is 25%), and 7 are too large in size; the changes between them are 79% off (mark 50%), and 37 of 49 go the right way. This missed our marks. The measurements disagree too: monoclinic ZrO2 has 3.45 J/m² by its heat of solution (Radha et al., 2009), and 1.93 by that of adsorbing water (Drazin and Castro, 2015). r²SCAN+rVV10's shifts of the outer atoms, against 18 from diffraction on TiO2, Al2O3, MgO and ZnO: 64% off on average (our mark is 40%), and 12 are too large in size; 16 of 18 have the right sign. This missed our marks. A search with twice the effort, from another seed, found a lower form, by over 0.02 J/m², in 0 of 40 bare films that keep their phase. The largest gain was 0.00 J/m², or 0% of their mean surface energy. The records give the forms so found, but a film with no such start may have missed as much."], "members": [{"member": "HfO2", "note": "A film that we count as having left this phase is 0.20 J/m² lower in r²SCAN+rVV10. Any faces with which it leaves its phase are passed over, so its faces needn't be those that it has at other thicknesses.", "r²SCAN+rVV10": 1.87, "r²SCAN": 1.581, "PBEsol": 1.46, "LDA": 1.692, "one-shot HSE06": 1.359}, {"member": "ZrO2", "note": "A film that we count as having left this phase is 0.18 J/m² lower in r²SCAN+rVV10. Any faces with which it leaves its phase are passed over, so its faces needn't be those that it has at other thicknesses.", "r²SCAN+rVV10": 1.66, "r²SCAN": 1.394, "PBEsol": 1.258, "LDA": 1.502, "one-shot HSE06": 1.183}, {"member": "Hf0.5Zr0.5O2", "note": "A film that we count as having left this phase is 0.19 J/m² lower in r²SCAN+rVV10. Any faces with which it leaves its phase are passed over, so its faces needn't be those that it has at other thicknesses.", "r²SCAN+rVV10": 1.758, "r²SCAN": 1.481, "PBEsol": 1.353, "LDA": 1.59, "one-shot HSE06": 1.265}], "agreement": {"margin": 0.02, "all methods": {"on_each_member's_sign": {"agree": 3, "disagree": 0}, "on_each_pair's_order": {"agree": 3, "disagree": 0}}, "r²SCAN against r²SCAN+rVV10": {"on_each_member's_sign": {"agree": 3, "disagree": 0}, "on_each_pair's_order": {"agree": 3, "disagree": 0}, "mean_difference": -0.277, "mean_absolute_difference_as_percent_of_the_mean_size": 15.7, "mean_absolute_difference_in_changes_between_members_as_percent_of_their_mean_size": 11.0}, "PBEsol against r²SCAN+rVV10": {"on_each_member's_sign": {"agree": 3, "disagree": 0}, "on_each_pair's_order": {"agree": 3, "disagree": 0}, "mean_difference": -0.406, "mean_absolute_difference_as_percent_of_the_mean_size": 23.0, "mean_absolute_difference_in_changes_between_members_as_percent_of_their_mean_size": 3.8}, "LDA against r²SCAN+rVV10": {"on_each_member's_sign": {"agree": 3, "disagree": 0}, "on_each_pair's_order": {"agree": 3, "disagree": 0}, "mean_difference": -0.168, "mean_absolute_difference_as_percent_of_the_mean_size": 9.5, "mean_absolute_difference_in_changes_between_members_as_percent_of_their_mean_size": 9.5}, "one-shot HSE06 against r²SCAN+rVV10": {"on_each_member's_sign": {"agree": 3, "disagree": 0}, "on_each_pair's_order": {"agree": 3, "disagree": 0}, "mean_difference": -0.494, "mean_absolute_difference_as_percent_of_the_mean_size": 28.0, "mean_absolute_difference_in_changes_between_members_as_percent_of_their_mean_size": 16.2}}}, {"quantity": "the film's energy over the compound's usual crystal, in meV per cation", "methods_and_checks": ["Single points, in VASP unless another code is named, on r²SCAN+rVV10 structures that the learned potential PET-MAD searched, at 0 K with static nuclei. One-shot HSE06 is HSE06's energy and levels on r²SCAN+rVV10's orbitals, without self-consistency. r²SCAN+rVV10's bare surface energies, as means over Wulff shapes, against 17 measured on oxides, nearly all by calorimetry on powders: 28% off on average (our mark is 25%), and 7 are too large in size; the changes between them are 79% off (mark 50%), and 37 of 49 go the right way. This missed our marks. The measurements disagree too: monoclinic ZrO2 has 3.45 J/m² by its heat of solution (Radha et al., 2009), and 1.93 by that of adsorbing water (Drazin and Castro, 2015). r²SCAN+rVV10's shifts of the outer atoms, against 18 from diffraction on TiO2, Al2O3, MgO and ZnO: 64% off on average (our mark is 40%), and 12 are too large in size; 16 of 18 have the right sign. This missed our marks. A search with twice the effort, from another seed, found a lower form, by over 0.02 J/m², in 0 of 40 bare films that keep their phase. The largest gain was 0.00 J/m², or 0% of their mean surface energy. The records give the forms so found, but a film with no such start may have missed as much."], "members": [{"member": "HfO2", "note": "A film that we count as having left this phase is 0.20 J/m² lower in r²SCAN+rVV10. Any faces with which it leaves its phase are passed over, so its faces needn't be those that it has at other thicknesses.", "r²SCAN+rVV10": 623.6, "r²SCAN": 550.0, "PBEsol": 522.4, "LDA": 615.1, "one-shot HSE06": 507.9}, {"member": "ZrO2", "note": "A film that we count as having left this phase is 0.18 J/m² lower in r²SCAN+rVV10. Any faces with which it leaves its phase are passed over, so its faces needn't be those that it has at other thicknesses.", "r²SCAN+rVV10": 565.0, "r²SCAN": 496.4, "PBEsol": 479.7, "LDA": 570.6, "one-shot HSE06": 469.2}, {"member": "Hf0.5Zr0.5O2", "note": "A film that we count as having left this phase is 0.19 J/m² lower in r²SCAN+rVV10. Any faces with which it leaves its phase are passed over, so its faces needn't be those that it has at other thicknesses.", "r²SCAN+rVV10": 591.7, "r²SCAN": 520.7, "PBEsol": 499.0, "LDA": 590.6, "one-shot HSE06": 486.5}], "agreement": {"margin": 3.0, "all methods": {"on_each_member's_sign": {"agree": 3, "disagree": 0}, "on_each_pair's_order": {"agree": 3, "disagree": 0}}, "r²SCAN against r²SCAN+rVV10": {"on_each_member's_sign": {"agree": 3, "disagree": 0}, "on_each_pair's_order": {"agree": 3, "disagree": 0}, "mean_difference": -71.1, "mean_absolute_difference_as_percent_of_the_mean_size": 12.0, "mean_absolute_difference_in_changes_between_members_as_percent_of_their_mean_size": 8.5}, "PBEsol against r²SCAN+rVV10": {"on_each_member's_sign": {"agree": 3, "disagree": 0}, "on_each_pair's_order": {"agree": 3, "disagree": 0}, "mean_difference": -93.1, "mean_absolute_difference_as_percent_of_the_mean_size": 15.7, "mean_absolute_difference_in_changes_between_members_as_percent_of_their_mean_size": 27.1}, "LDA against r²SCAN+rVV10": {"on_each_member's_sign": {"agree": 3, "disagree": 0}, "on_each_pair's_order": {"agree": 3, "disagree": 0}, "mean_difference": -1.33, "mean_absolute_difference_as_percent_of_the_mean_size": 0.9, "mean_absolute_difference_in_changes_between_members_as_percent_of_their_mean_size": 24.1}, "one-shot HSE06 against r²SCAN+rVV10": {"on_each_member's_sign": {"agree": 3, "disagree": 0}, "on_each_pair's_order": {"agree": 3, "disagree": 0}, "mean_difference": -106.0, "mean_absolute_difference_as_percent_of_the_mean_size": 17.8, "mean_absolute_difference_in_changes_between_members_as_percent_of_their_mean_size": 34.0}}}, {"quantity": "the film's gap, in eV", "methods_and_checks": ["Single points, in VASP unless another code is named, on r²SCAN+rVV10 structures that the learned potential PET-MAD searched, at 0 K with static nuclei. One-shot HSE06 is HSE06's energy and levels on r²SCAN+rVV10's orbitals, without self-consistency. The crystals' ionisation energies in HSE06, one-shot or self-consistent, against 9 from photoemission on oxides and GaN: 7% off on average (our mark is 10%), and 3 are too large in size; the changes between them are 71% off (mark 50%), and 24 of 27 go the right way. This missed our marks. A search with twice the effort, from another seed, found a lower form, by over 0.02 J/m², in 0 of 40 bare films that keep their phase. The largest gain was 0.00 J/m², or 0% of their mean surface energy. The records give the forms so found, but a film with no such start may have missed as much. One-shot gaps are wider than self-consistent ones by 10% in TiO2, 32% in CeO2, and within 5% of them in our other compounds that had both."], "members": [{"member": "HfO2", "note": "A film that we count as having left this phase is 0.20 J/m² lower in r²SCAN+rVV10. Any faces with which it leaves its phase are passed over, so its faces needn't be those that it has at other thicknesses.", "r²SCAN+rVV10": 4.52, "one-shot HSE06": 5.77}, {"member": "ZrO2", "note": "A film that we count as having left this phase is 0.18 J/m² lower in r²SCAN+rVV10. Any faces with which it leaves its phase are passed over, so its faces needn't be those that it has at other thicknesses.", "r²SCAN+rVV10": 4.15, "one-shot HSE06": 5.37}, {"member": "Hf0.5Zr0.5O2", "note": "A film that we count as having left this phase is 0.19 J/m² lower in r²SCAN+rVV10. Any faces with which it leaves its phase are passed over, so its faces needn't be those that it has at other thicknesses.", "r²SCAN+rVV10": 4.15, "one-shot HSE06": 5.38}], "agreement": {"margin": 0.05, "one-shot HSE06 against r²SCAN+rVV10": {"on_each_member's_sign": {"agree": 3, "disagree": 0}, "on_each_pair's_order": {"agree": 2, "disagree": 0, "too_close_to_tell": 1}, "mean_difference": 1.23, "mean_absolute_difference_as_percent_of_the_mean_size": 28.9, "mean_absolute_difference_in_changes_between_members_as_percent_of_their_mean_size": 8.1}}}, {"quantity": "the crystal's ionisation energy through the film's faces, as their mean, in eV", "methods_and_checks": ["Single points, in VASP unless another code is named, on r²SCAN+rVV10 structures that the learned potential PET-MAD searched, at 0 K with static nuclei. One-shot HSE06 is HSE06's energy and levels on r²SCAN+rVV10's orbitals, without self-consistency. The crystals' ionisation energies in HSE06, one-shot or self-consistent, against 9 from photoemission on oxides and GaN: 7% off on average (our mark is 10%), and 3 are too large in size; the changes between them are 71% off (mark 50%), and 24 of 27 go the right way. This missed our marks. A search with twice the effort, from another seed, found a lower form, by over 0.02 J/m², in 0 of 40 bare films that keep their phase. The largest gain was 0.00 J/m², or 0% of their mean surface energy. The records give the forms so found, but a film with no such start may have missed as much. One-shot gaps are wider than self-consistent ones by 10% in TiO2, 32% in CeO2, and within 5% of them in our other compounds that had both."], "members": [{"member": "HfO2", "note": "A film that we count as having left this phase is 0.20 J/m² lower in r²SCAN+rVV10. Any faces with which it leaves its phase are passed over, so its faces needn't be those that it has at other thicknesses.", "r²SCAN+rVV10": 8.43, "one-shot HSE06": 9.18}, {"member": "ZrO2", "note": "A film that we count as having left this phase is 0.18 J/m² lower in r²SCAN+rVV10. Any faces with which it leaves its phase are passed over, so its faces needn't be those that it has at other thicknesses.", "r²SCAN+rVV10": 8.12, "one-shot HSE06": 8.88}, {"member": "Hf0.5Zr0.5O2", "note": "A film that we count as having left this phase is 0.19 J/m² lower in r²SCAN+rVV10. Any faces with which it leaves its phase are passed over, so its faces needn't be those that it has at other thicknesses.", "r²SCAN+rVV10": 8.23, "one-shot HSE06": 8.99}], "agreement": {"margin": 0.05, "one-shot HSE06 against r²SCAN+rVV10": {"on_each_member's_sign": {"agree": 3, "disagree": 0}, "on_each_pair's_order": {"agree": 3, "disagree": 0}, "mean_difference": 0.757, "mean_absolute_difference_as_percent_of_the_mean_size": 9.2, "mean_absolute_difference_in_changes_between_members_as_percent_of_their_mean_size": 3.2}}}, {"quantity": "the mean surface stress, in N/m", "methods_and_checks": ["Single points, in VASP unless another code is named, on r²SCAN+rVV10 structures that the learned potential PET-MAD searched, at 0 K with static nuclei. One-shot HSE06 is HSE06's energy and levels on r²SCAN+rVV10's orbitals, without self-consistency. It hasn't been checked against measurements. A search with twice the effort, from another seed, found a lower form, by over 0.02 J/m², in 0 of 40 bare films that keep their phase. The largest gain was 0.00 J/m², or 0% of their mean surface energy. The records give the forms so found, but a film with no such start may have missed as much."], "members": [{"member": "HfO2", "note": "A film that we count as having left this phase is 0.20 J/m² lower in r²SCAN+rVV10. Any faces with which it leaves its phase are passed over, so its faces needn't be those that it has at other thicknesses.", "r²SCAN+rVV10": -5.02}, {"member": "ZrO2", "note": "A film that we count as having left this phase is 0.18 J/m² lower in r²SCAN+rVV10. Any faces with which it leaves its phase are passed over, so its faces needn't be those that it has at other thicknesses.", "r²SCAN+rVV10": -4.56}, {"member": "Hf0.5Zr0.5O2", "note": "A film that we count as having left this phase is 0.19 J/m² lower in r²SCAN+rVV10. Any faces with which it leaves its phase are passed over, so its faces needn't be those that it has at other thicknesses.", "r²SCAN+rVV10": -4.81}]}]}